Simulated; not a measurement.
{"formula": "Ba2SrCaSe4", "space_group": "P2/m", "property": "spin–orbit splittings at the band edges", "method": {"name": "r²SCAN with spin–orbit coupling", "program": "dft", "known_error": "In our tests on 11 semiconductors with no atom heavier than tellurium, r²SCAN's split-off energies were typically 5% under the measured ones (in Carrier and Wei, arXiv:cond-mat/0403409), while its gaps are usually too narrow, and its spin splittings have had only one test against measurement (Sakano et al., arXiv:1205.3005)."}, "notes": ["The bands, and so the gap, were made self-consistent with spin–orbit coupling, with no atom moved.", "The crystal has an inversion, which with time reversal keeps every level twofold, so no band's spins are split.", "Coordinates of k are in the reciprocal axes of the conventional cell.", "The remaining notes are on the crystal's structure and ground state.", "The gap in r²SCAN+rVV10 is typically 20 to 30% too narrow, by our tests."], "values": {"r²SCAN_gap_without_the_coupling_eV": 2.32, "r²SCAN_gap_with_the_coupling_eV": 2.2, "valence_top_at": "Γ", "conduction_bottom_at": "zone-boundary point k = (0.5, 0.5, −0.5)", "valence_split_off_energy_eV": 0.4, "valence_spin_splitting_meV": 0, "valence_spin_splitting_coefficient_α_eV_Å": 0, "conduction_spin_splitting_meV": 0, "conduction_spin_splitting_coefficient_α_eV_Å": 0}, "structure": {"cell": {"a": 7.763, "b": 4.484, "c": 7.786, "beta": 109.41}, "sites": [["Ba", "1a", 0, 0, 0], ["Ba", "1e", 0.5, 0.5, 0], ["Sr", "1f", 0, 0.5, 0.5], ["Ca", "1g", 0.5, 0, 0.5], ["Se", "2m", 0.2496, 0, 0.7316], ["Se", "2n", 0.2628, 0.5, 0.2718]], "relaxed_in": "r²SCAN+rVV10", "starting_structure": "a calculated one from the Alexandria database"}, "ground_state": {"method": "r²SCAN+rVV10", "program": "dft", "energy_above_hull_meV_per_atom": 31, "magnetic_order": "none"}, "notes_on_the_results": {"notes": ["Without the coupling, the valence edge at Γ has three levels within 46 meV. With it, the second pair of levels there lies 35 meV lower than the first, and the third 420 meV lower. That fits one threefold level which the crystal field has split, with a split-off energy of 401 meV, though the levels' orbitals weren't examined.", "Without the coupling, the conduction edge isn't a threefold level that lies clear of the other bands, so it gets no split-off energy."]}, "run_times": {"this_property": ["r²SCAN single point, 2 runs (8 atoms): 8 s (36 k-points) and 19 s (144 k-points) on 4 vCPUs (AMD EPYC).", "r²SCAN single point with band energies, 2 runs (8 atoms, 36 k-points): 13 s (bands at 19 k-points) and 24 s (bands at 94 k-points) on 4 vCPUs (AMD EPYC).", "r²SCAN+SOC single point with band energies (8 atoms, 36 k-points, with a search for the band edges over many further k-points): 14 s on 16 vCPUs (AMD EPYC).", "Together these used 8.0 vCPU-minutes."]}}